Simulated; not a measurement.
{"formula": "C9H6BrNO", "space_group": "C2/c", "property": "relaxed structure and formation energy", "method": {"name": "r²SCAN+rVV10", "program": "dft", "known_error": "On molecular and organic crystals with hydrogen in our tests, none with a Hubbard U, it put 14 formation energies 0.1 eV per atom below their measured enthalpies, and made volumes 5% too small, on average. Its competing phases and elements may have used any of our builds. Put on one zero, their energies agreed within 0.13 meV per atom in nine of ten, but about one magnetic run in fifty ended in another state."}, "notes": ["The hull is built from a list of measured and predicted phases of these elements, in the same method. Most of those were relaxed by a learned potential and then loosely by DFT, which in a few left the potential's cell as it was.", "The formation energy leaves out zero-point energy, which matters with so much hydrogen.", "The cohesive energy is relative to free atoms, and not to free molecules.", "An organic compound can lie far above the hull and still keep, since its bonds change only over high barriers.", "The groups are judged by their atoms' distances, and leave out bonds to metals.", "A label such as C1 counts that element's sites, in the structure's order.", "The formation energy is relative to graphite, H₂ molecules, O₂ molecules, N₂ molecules and solid Br₂.", "Our list of phases has no other structure of this formula, so none was compared.", "In a crystal of molecules, the gap in r²SCAN+rVV10 was typically 35 to 45% narrower than by G₀W₀ in our tests."], "structure": {"cell": {"a": 25.694, "b": 3.899, "c": 16.315, "beta": 112.22}, "sites": [["C", "8f", 0.0333, 0.0772, 0.1196], ["C", "8f", 0.0782, 0.1816, 0.0962], ["C", "8f", 0.093, 0.1625, 0.7504], ["C", "8f", 0.0997, 0.3364, 0.8308], ["C", "8f", 0.132, 0.1051, 0.1527], ["C", "8f", 0.1413, 0.0735, 0.732], ["C", "8f", 0.1538, 0.4251, 0.8862], ["C", "8f", 0.1954, 0.1653, 0.7921], ["C", "8f", 0.2013, 0.3411, 0.868], ["H", "8f", 0.0099, 0.1305, 0.4235], ["H", "8f", 0.0209, 0.2817, 0.8189], ["H", "8f", 0.0703, 0.3174, 0.0347], ["H", "8f", 0.1677, 0.1809, 0.1367], ["H", "8f", 0.232, 0.0907, 0.7783], ["H", "8f", 0.2424, 0.4124, 0.9154], ["O", "8f", 0.0564, 0.4143, 0.8528], ["N", "8f", 0.0402, 0.0882, 0.6936], ["Br", "8f", 0.1632, 0.3495, 0.4936]], "relaxed_in": "r²SCAN+rVV10", "before_relaxation": {"source": "a measured one from the Crystallography Open Database", "space_group": "C2/c", "cell": {"a": 26.77, "b": 4.02, "c": 16.344, "beta": 114.08}, "sites": [["C", "8f", 0.0334, 0.0879, 0.1232], ["C", "8f", 0.0767, 0.1851, 0.0998], ["C", "8f", 0.0932, 0.1587, 0.7549], ["C", "8f", 0.1004, 0.3248, 0.8348], ["C", "8f", 0.1287, 0.0976, 0.1568], ["C", "8f", 0.1388, 0.0775, 0.736], ["C", "8f", 0.1527, 0.4211, 0.8914], ["C", "8f", 0.1918, 0.1763, 0.7966], ["C", "8f", 0.1981, 0.3468, 0.8724], ["H", "8f", 0.0021, 0.1442, 0.4155], ["H", "8f", 0.032, 0.2773, 0.8273], ["H", "8f", 0.0701, 0.3041, 0.0476], ["H", "8f", 0.1578, 0.1555, 0.1426], ["H", "8f", 0.2222, 0.1253, 0.7849], ["H", "8f", 0.2328, 0.4146, 0.9118], ["O", "8f", 0.0583, 0.3943, 0.8569], ["N", "8f", 0.0405, 0.0781, 0.697], ["Br", "8f", 0.1631, 0.3585, 0.4992]]}}, "values": {"formation_energy_eV_per_atom": -0.086, "energy_above_hull_meV_per_atom": 292, "cohesive_energy_eV_per_atom": 5.23, "band_gap_eV": 2.47, "gap_is_direct": true, "least_direct_gap_eV": 2.47, "density_g_per_cm3": 1.97, "volume_Å3_per_atom": 10.51, "magnetic_order": "none", "covalent_groups_of_non_metals_per_formula_unit": {"C9H6BrNO": 1}, "dimensions_of_bonding": 0, "is_polar": false, "nearest_neighbours_Å": {"H–O": 1.01, "C–H": 1.08, "C–N": 1.32, "C–O": 1.33, "C–C": 1.37, "C–Br": 1.89}, "neighbours": {"C1": "1 H at 1.09 Å, 1 N at 1.32 Å and 1 C at 1.40 Å (N–C–C 123°)", "C2, C5, C8 and C9": "1 H at 1.08 to 1.09 Å and 2 C at 1.37 to 1.41 Å (C–C–C 118 to 120°)", "C3": "1 N at 1.35 Å and 2 C at 1.43 Å", "C4": "1 O at 1.33 Å and 2 C at 1.38 and 1.43 Å", "C6": "3 C (2 at 1.41 and 1 at 1.43 Å)", "C7": "2 C at 1.38 and 1.40 Å (123° apart) and 1 Br at 1.89 Å", "H1, H3, H4, H5 and H6": "1 C at 1.08 to 1.09 Å", "H2": "1 O at 1.01 Å, facing 1 N at 1.68 Å (O–H···N 155°)", "O": "1 H at 1.01 Å and 1 C at 1.33 Å", "N": "2 C at 1.32 and 1.35 Å (119° apart)", "Br": "1 C at 1.89 Å"}, "lowest_mixture_of_other_formulas": [{"formula": "C", "share_of_atoms": 0.5}, {"formula": "NH4Br", "space_group": "P-43m", "share_of_atoms": 0.333, "formation_energy_eV_per_atom": -0.6, "structure_is_from": "the Materials Project"}, {"formula": "H2O", "space_group": "R-3", "share_of_atoms": 0.167, "formation_energy_eV_per_atom": -1.067, "structure_is_from": "the Materials Project"}], "energy_above_that_mixture_meV_per_atom": 292}, "measured": ["Measured at 203 K: a = 26.770 Å, b = 4.020 Å, c = 16.344 Å and β = 114.08° (Collis et al., Acta Crystallographica C, 2003; COD 2013447). The relaxed volume is 5.8% smaller. In the measured cell, the relaxed fractional coordinates put every atom but H within 0.15 Å of its measured place, and every H within 0.36 Å. A measured place of H is often rough, above all where it was found with X-rays, which hardly see H and put it too near the atom that it is bonded to."], "notes_on_the_results": {"notes": ["DFT reaches this structure both by itself and after a learned potential has taken the relaxation's first steps. No distortion of lower symmetry was looked for, except any that an order of spins or orbitals brings, so the crystal may be unstable against one.", "Its volume ends 6% smaller than in the measured structure from which it began. The calculation leaves out thermal and zero-point expansion.", "The strongest bonds, judged by their lengths, form separate C₉H₆ONBr groups, and the shortest contact between those is H–N at 1.68 Å. Between atoms other than H it is O–N at 2.63 Å.", "No moments survive from a start with parallel spins.", "The band gap is direct, at Γ. The valence bands are as high at the zone-boundary point k = (1, 0, 0), to within 0.01 eV. Here k is in the reciprocal axes of the conventional cell."]}, "run_times": {"relaxation_and_ground_state": ["The learned potential PET-MAD, first guess at the structure, which DFT may not use (72 atoms): 38 s on 4 vCPUs (AMD EPYC).", "r²SCAN+rVV10 single point, 2 runs (72 atoms, 20 k-points, spin-polarised): 11 to 20 s each on 16 vCPUs.", "r²SCAN+rVV10 relaxation, 5 runs (72 atoms): from 13 s (60 k-points, 2 steps) to 2.5 min (20 k-points, 15 steps) on 16 vCPUs, summing to 4.0 min.", "r²SCAN+rVV10 single point with band energies, 2 runs (72 atoms, 20 k-points): 9 s (bands at 20 k-points) and 45 s (bands at 50 k-points) on 16 vCPUs.", "Together these used 89 vCPU-minutes."]}}